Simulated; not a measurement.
{"formula": "TiNiRuRh", "space_group": "Pmmm", "property": "Mössbauer parameters", "of": {"nucleus": "99Ru"}, "method": {"name": "r²SCAN", "program": "dft", "known_error": "In our tests its isomer shifts missed 11 measured ones by 0.06 mm/s on average, of a range of 1.9."}, "notes": ["The parameters are for atoms at rest. Velocities are for the γ ray of 89.4 keV. The coupling is eQVzz, for the excited level's tabulated quadrupole moment Q of +231 mb (Stone, IAEA, INDC(NDS)-0833, 2021).", "The isomer shift is against Ru metal, from the density at the nucleus by a straight line that is fitted to the measured shifts of 11 sites. Four of those are complex ions, which we calculated in salts of our own choice. We haven't compared this nucleus's calculated couplings with measured ones."], "structure": {"cell": {"a": 3.591, "b": 3.796, "c": 3.852}, "sites": [["Ti", "1a", 0, 0, 0], ["Ni", "1g", 0, 0.5, 0.5], ["Ru", "1f", 0.5, 0.5, 0], ["Rh", "1d", 0.5, 0, 0.5]], "relaxed_in": "r²SCAN", "starting_structure": "a calculated one from the Alexandria database"}, "values": {"sites": {"Ru": {"isomer_shift_mm_per_s": -0.01, "quadrupole_coupling_mm_per_s": -0.29, "Vzz_1e21_V_per_m2": -3.76, "asymmetry": 0.58, "Vzz_axis": "along c"}}}, "ground_state": {"method": "r²SCAN", "program": "dft", "energy_above_hull_meV_per_atom": 83, "magnetic_order": "none"}, "notes_on_the_results": {"notes": ["By Löwdin's projections, Ru's d orbitals hold 7.41 electrons, and dxy + dx²−y² − (dxz + dyz)/2 − dz² is +0.12, with z along the axis of Vzz. These counts move charge from anions to cations, so they compare only between sites with like neighbours, and to about 0.03 electron. A positive imbalance makes Vzz more positive, but uneven p orbitals, which aren't counted, often outweigh it."]}, "run_times": {"this_property": ["r²SCAN single point with electric field gradients, 2 runs (4 atoms): 13 s (7,200 k-points) and 33 s (18,480 k-points) on 16 vCPUs (AMD EPYC).", "r²SCAN single point (4 atoms, 3,744 k-points): 34 s on 4 vCPUs (Intel Xeon).", "Together these used 15 vCPU-minutes."]}}